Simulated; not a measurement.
{"material": "amorphous Ti₀.₈Nb₀.₂O₂.₁ on SiGe₃", "family": "amorphous insulators on silicon, germanium and other cubic channels", "design": {"channel": "SiGe3", "host": "Ti", "guest": "Nb", "share": 0.2, "nitrogen": 0}, "what": "one cell of amorphous Ti₀.₈Nb₀.₂O₂.₁", "formula": "Nb6Ti24O63", "method": "Quenched from the melt with the learned potential PET-MAD, which also gave the vibrations, and relaxed with its cell in r²SCAN (our DFT code). The gap with vibrations is from one snapshot, so its difference from the gap at rest is noisy. A gap is at Γ. It passes over one filled level for every 20 anions, and up to as many empty ones that are spread over fewer than ten atoms. The optical permittivity is from r²SCAN in VASP.", "check_against_measurements": {"summary": "This method failed its check, against internal photoemission from one group on 12 channels and photoemission from seven groups on silicon. Between channels, a change in the insulator's conduction edge over the channel's valence edge was 0.68 eV off (root mean square), where 0.5 was allowed and predicting no change gives 0.70. A change of insulator was 0.69 eV off for electrons, against 0.64, and 0.87 for holes, against 0.92. Without silica, both were about twice as far off as predicting no change. Against internal photoemission, the conduction edges of insulators other than silica lay 0.5 eV too low on silicon, on average, and 0.5 eV too high on germanium. Barriers for holes were 0.7 eV too high on average, and Al₂O₃'s and HfO₂'s on silicon 0.9 to 2.3 eV too high. Nine of the alloy channels weren't compared, SiGe among them. The channel's gap, which the barrier for electrons subtracts, is unchecked, as are the density, the permittivity and the bonds.", "properties": {}}, "caveats": ["By our own rule, a cell is partly crystallised if its cations' strongest Bragg peak is over half a perfect crystal's. Glassy ones have 0.15 to 0.4 of it, and some lie between.", "The hybrid's gaps of these glasses can miss those of real films by about 2 eV either way. Silica's is 9.9 eV against a measured 8.9 (Afanas'ev and Stesmans, 2000)."], "quench_ps": 13.8, "partly_crystallised": false, "density_g_cm3": 3.31, "optical_permittivity_zz": 4.252, "gap_ev": {"r2scan": 3.576, "hse06": 4.702, "dielectric_dependent_pbe0": 5.325, "dielectric_dependent_pbe0_with_vibrations": 5.17}, "cations": {"Nb": {"anions_around": 5.5, "median_bond_angstrom": 1.959}, "Ti": {"anions_around": 4.917, "median_bond_angstrom": 1.873}}, "largest_force_left_ev_angstrom": 0.045, "structure_from_learned_potential": {"lattice_angstrom": [[11.034, 0.0, 0.0], [0.0, 11.034, 0.0], [0.0, 0.0, 11.034]], "sites_fractional": [["O", 0.7346, 0.3149, 0.801], ["O", 0.5861, 0.012, 0.3819], ["O", 0.0675, 0.1404, 0.0269], ["Ti", 0.0821, 0.3018, 0.0104], ["Ti", 0.0401, 0.0568, 0.8877], ["Ti", 0.1251, 0.9417, 0.3334], ["O", 0.4449, 0.3759, 0.5263], ["O", 0.8737, 0.5331, 0.8622], ["Ti", 0.4295, 0.489, 0.1984], ["O", 0.7749, 0.6912, 0.7178], ["O", 0.2394, 0.0669, 0.385], ["Ti", 0.5081, 0.0944, 0.6668], ["Ti", 0.7109, 0.1531, 0.3969], ["Ti", 0.2943, 0.6562, 0.0576], ["O", 0.0547, 0.9036, 0.935], ["O", 0.1829, 0.2649, 0.5805], ["O", 0.2097, 0.5357, 0.4384], ["Ti", 0.0325, 0.8273, 0.08], ["O", 0.411, 0.0987, 0.5345], ["O", 0.2903, 0.4025, 0.7183], ["Nb", 0.1181, 0.4735, 0.2926], ["O", 0.335, 0.8109, 0.573], ["O", 0.8075, 0.9936, 0.364], ["O", 0.0066, 0.578, 0.2706], ["O", 0.2563, 0.2755, 0.9398], ["O", 0.4117, 0.9272, 0.2868], ["O", 0.511, 0.437, 0.8307], ["Nb", 0.3933, 0.5445, 0.7734], ["O", 0.9788, 0.8991, 0.2256], ["O", 0.3793, 0.1294, 0.1915], ["O", 0.1893, 0.7936, 0.371], ["O", 0.2933, 0.5912, 0.903], ["O", 0.4235, 0.6977, 0.3672], ["O", 0.0708, 0.3459, 0.8324], ["O", 0.5538, 0.4799, 0.3046], ["Ti", 0.5879, 0.4138, 0.4457], ["Ti", 0.8767, 0.9111, 0.4934], ["Nb", 0.8048, 0.6883, 0.8911], ["O", 0.4907, 0.6841, 0.761], ["O", 0.4955, 0.9411, 0.7232], ["O", 0.4008, 0.3548, 0.1249], ["Ti", 0.4813, 0.8024, 0.6429], ["O", 0.5486, 0.2304, 0.3638], ["Ti", 0.8952, 0.3473, 0.5087], ["Ti", 0.5558, 0.7598, 0.0737], ["O", 0.8862, 0.1036, 0.8362], ["O", 0.4698, 0.6024, 0.0855], ["O", 0.6407, 0.546, 0.5296], ["O", 0.5469, 0.2247, 0.9914], ["O", 0.8878, 0.5038, 0.5605], ["O", 0.0259, 0.348, 0.4002], ["Ti", 0.2032, 0.2658, 0.7732], ["Nb", 0.8021, 0.1438, 0.6798], ["O", 0.3414, 0.5787, 0.6056], ["O", 0.7412, 0.3407, 0.4394], ["O", 0.6604, 0.6752, 0.9704], ["O", 0.597, 0.918, 0.0155], ["O", 0.9128, 0.2902, 0.6732], ["O", 0.5872, 0.8056, 0.5149], ["O", 0.6561, 0.1016, 0.8082], ["O", 0.1452, 0.7103, 0.074], ["Nb", 0.7255, 0.0007, 0.9407], ["O", 0.2699, 0.5543, 0.1997], ["O", 0.4438, 0.2101, 0.7624], ["Ti", 0.1519, 0.212, 0.4192], ["O", 0.2613, 0.3173, 0.3704], ["O", 0.1848, 0.9379, 0.1586], ["O", 0.9072, 0.7335, 0.0202], ["O", 0.1167, 0.37, 0.1518], ["O", 0.6153, 0.7744, 0.2235], ["O", 0.857, 0.1685, 0.5064], ["Ti", 0.3374, 0.9657, 0.1244], ["O", 0.0335, 0.1181, 0.3037], ["Ti", 0.7796, 0.6293, 0.5671], ["O", 0.0329, 0.939, 0.4757], ["Ti", 0.29, 0.4114, 0.5413], ["O", 0.8429, 0.7523, 0.4777], ["O", 0.8261, 0.9795, 0.6379], ["O", 0.3844, 0.805, 0.0644], ["O", 0.1488, 0.1076, 0.7766], ["Ti", 0.3861, 0.2079, 0.0372], ["Ti", 0.8907, 0.3725, 0.839], ["Ti", 0.895, 0.0618, 0.2329], ["Ti", 0.5327, 0.8279, 0.3568], ["O", 0.829, 0.0322, 0.0703], ["Nb", 0.4363, 0.0988, 0.364], ["O", 0.7831, 0.1863, 0.2572], ["O", 0.348, 0.0511, 0.986], ["O", 0.7889, 0.871, 0.8661], ["O", 0.6472, 0.1594, 0.5903], ["Ti", 0.2894, 0.6964, 0.4595], ["O", 0.9166, 0.3304, 0.9926], ["Ti", 0.5755, 0.281, 0.8435]]}, "structure_after_r2scan": {"lattice_angstrom": [[11.233, -0.384, -0.077], [-0.384, 11.233, -0.007], [-0.077, -0.007, 10.805]], "sites_fractional": [["O", 0.7251, 0.3507, 0.8225], ["O", 0.5892, 0.0178, 0.3617], ["O", 0.067, 0.1409, 0.027], ["Ti", 0.0791, 0.3006, 0.0032], ["Ti", 0.0477, 0.051, 0.8872], ["Ti", 0.1338, 0.9415, 0.3393], ["O", 0.4411, 0.3799, 0.5074], ["O", 0.8895, 0.5386, 0.8859], ["Ti", 0.4161, 0.4907, 0.1998], ["O", 0.7687, 0.6635, 0.7286], ["O", 0.2436, 0.0799, 0.3887], ["Ti", 0.5274, 0.0979, 0.6739], ["Ti", 0.7156, 0.1485, 0.3888], ["Ti", 0.2872, 0.6609, 0.0612], ["O", 0.0641, 0.9015, 0.9364], ["O", 0.179, 0.2739, 0.5763], ["O", 0.2031, 0.5388, 0.4438], ["Ti", 0.0393, 0.8281, 0.0854], ["O", 0.4275, 0.0886, 0.5369], ["O", 0.3017, 0.4028, 0.7174], ["Nb", 0.1086, 0.4745, 0.2931], ["O", 0.3214, 0.8072, 0.5872], ["O", 0.8095, 0.9831, 0.3603], ["O", 0.0049, 0.5764, 0.2724], ["O", 0.2503, 0.2768, 0.932], ["O", 0.4025, 0.9297, 0.2946], ["O", 0.5038, 0.469, 0.8469], ["Nb", 0.3862, 0.559, 0.7793], ["O", 0.9875, 0.8988, 0.2344], ["O", 0.3837, 0.1275, 0.1888], ["O", 0.1904, 0.7969, 0.3729], ["O", 0.2783, 0.5961, 0.9021], ["O", 0.4152, 0.7043, 0.3699], ["O", 0.0698, 0.3586, 0.8266], ["O", 0.551, 0.4779, 0.2946], ["Ti", 0.5882, 0.403, 0.4315], ["Ti", 0.8832, 0.8917, 0.4785], ["Nb", 0.8046, 0.6783, 0.9045], ["O", 0.4817, 0.7031, 0.7738], ["O", 0.4813, 0.9544, 0.7409], ["O", 0.3798, 0.357, 0.1276], ["Ti", 0.4683, 0.8193, 0.6538], ["O", 0.557, 0.2291, 0.3612], ["Ti", 0.8924, 0.339, 0.5115], ["Ti", 0.5541, 0.7576, 0.0707], ["O", 0.8956, 0.0777, 0.8312], ["O", 0.4558, 0.6048, 0.0843], ["O", 0.6498, 0.5291, 0.5254], ["O", 0.5276, 0.2408, 0.9883], ["O", 0.892, 0.4892, 0.5835], ["O", 0.0208, 0.35, 0.4015], ["Ti", 0.1903, 0.2783, 0.7637], ["Nb", 0.8138, 0.1158, 0.6716], ["O", 0.3496, 0.5804, 0.6033], ["O", 0.7447, 0.3319, 0.4363], ["O", 0.6627, 0.6654, 0.9873], ["O", 0.6038, 0.9088, 0.0039], ["O", 0.8933, 0.2779, 0.6847], ["O", 0.5713, 0.8306, 0.5228], ["O", 0.6798, 0.0886, 0.7999], ["O", 0.1442, 0.7135, 0.0803], ["Nb", 0.7403, 0.9842, 0.9321], ["O", 0.2634, 0.5573, 0.2033], ["O", 0.4845, 0.2353, 0.7393], ["Ti", 0.1507, 0.2148, 0.4111], ["O", 0.2507, 0.332, 0.3615], ["O", 0.1897, 0.9415, 0.1609], ["O", 0.9062, 0.7393, 0.0333], ["O", 0.1049, 0.3775, 0.1444], ["O", 0.6055, 0.7825, 0.2253], ["O", 0.8661, 0.1645, 0.4987], ["Ti", 0.3393, 0.9662, 0.1179], ["O", 0.0388, 0.1226, 0.3025], ["Ti", 0.788, 0.6073, 0.5759], ["O", 0.0388, 0.9352, 0.4774], ["Ti", 0.2939, 0.4187, 0.5364], ["O", 0.8431, 0.7336, 0.4803], ["O", 0.8385, 0.9595, 0.6223], ["O", 0.3854, 0.8077, 0.0654], ["O", 0.1427, 0.1172, 0.77], ["Ti", 0.3746, 0.2122, 0.0342], ["Ti", 0.889, 0.3823, 0.8393], ["Ti", 0.9006, 0.0545, 0.2326], ["Ti", 0.5251, 0.8379, 0.3587], ["O", 0.8401, 0.0147, 0.0691], ["Nb", 0.4392, 0.0969, 0.3639], ["O", 0.7945, 0.1749, 0.2492], ["O", 0.3373, 0.0541, 0.9792], ["O", 0.7919, 0.853, 0.8606], ["O", 0.6633, 0.1311, 0.5782], ["Ti", 0.2834, 0.6986, 0.4618], ["O", 0.9145, 0.3131, 0.9828], ["Ti", 0.5705, 0.3252, 0.8519]]}, "run_times": ["r²SCAN and HSE06 on the channel's crystal in our DFT code (8 atoms): 227 s on 16 vCPUs (AMD EPYC).", "melt, quench and vibrations of the glass with PET-MAD, 6 runs (93 atoms): 1,350 to 1,424 s each on 4 vCPUs (AMD EPYC).", "r²SCAN relaxation of the glass in our DFT code, 6 runs (93 atoms): 85 to 488 s each on 16 vCPUs (AMD EPYC, Intel Xeon).", "levels of the glass in our DFT code, once with HSE06 and twice with dielectric-dependent PBE0, 6 runs (93 atoms): 209 to 400 s each on 16 vCPUs (AMD EPYC, Intel Xeon).", "melt and quench of the insulator on the channel with PET-MAD, 10 runs (228 atoms): 442 to 1,619 s each on 16 vCPUs (AMD EPYC, Intel Xeon).", "r²SCAN relaxation of the stack in our DFT code, 10 runs (228 atoms): 303 to 795 s each on 16 vCPUs (Intel Xeon)."]}